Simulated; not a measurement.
{"material": "RuAl on Cd₂SeTe(110)", "family": "semiconductors under one contact", "design": {"semiconductor": "Cd2SeTe", "face": "(110)", "contact": "RuAl"}, "name": "RuAl on Cd₂SeTe(110)", "semiconductor": "Cd2SeTe", "semiconductor_face": "(110)", "contact": "RuAl", "contact_structure": "CsCl type", "contact_space_group": "Pm-3m", "spin": "none, so any magnetic order is left out", "terminating_element": null, "segregated_element": null, "method": "Periodic cells of alternating semiconductor and contact, each with two interfaces and its own orientation of the contact, which takes the strain. The learned potential PET-MAD chose each cell's endings and arrangement. Our DFT code then relaxed all but the semiconductor's middle in r²SCAN (PAW, 480 eV). A barrier joins r²SCAN's Fermi level to the bulk's HSE06 band edges through the electrostatic potential in that middle, with spin–orbit coupling in the valence edge. It and the interface energy are means of the cell's two interfaces. The interface energy is against the bulk semiconductor and the strained contact, whose strain energy is the learned potential's, at the chemical potentials given, which are in the middle of any range that is left free, and against the pure element for any added atoms. That with no reservoir has each cell at the potentials that favour it least, of those that the two crystals allow with the difference between the two mixed elements held as given. A relaxation has settled once its forces are under 0.12 eV/Å and the next step promises under 0.03 eV, or once they are under 0.35 eV/Å and two steps have gained under 0.03 eV.", "check_against_measurements": {"summary": "The calculated electron barriers were compared with 84 published values, for cleanly laid metals and a few silicides on 16 semiconductors, and their difference between two semiconductors under one contact was 0.42 eV off (root mean square), or 0.38 eV without two partly finished cases. Diamond, SiC, GaN and ZnO were then set aside, as their barriers had been 0.6 to 1.2 eV off in separate checks of changing the contact, and on the other eleven it was 0.30 eV off, against 0.58 eV for predicting none, with barriers that were 0.16 eV too low on average, and nearly 0.4 eV on ZnS, ZnTe and CdTe. The difference between two contacts on one III–V crystal was worse than predicting none, and so was that between two nitrides or other such compounds on Si or Ge. On Ge, counting a later comparison, six of the seven contacts that were calculated under 0.35 eV measure 0.49 to 0.60. The ordered alloys, InAs, GaSb, AlSb, AlP, BP, BAs, BeTe, CdSe, the polar faces of CdS, compound contacts on any of these but Si and Ge, hole barriers, interface energies and the effect of changing the face are unchecked.", "properties": {"electron barrier": {"bar": "missed, with an error in a change of 0.42 eV, against a bar of 0.40 and 1.50 for predicting no change, once two partly finished cases are counted", "least_change_taken_as_resolved": "0.45 eV"}}, "failed": {"a barrier's change between two contacts on one III–V crystal": "an error in a change of 0.22 eV, against a bar of 0.40 and 0.17 for predicting no change", "a barrier's change between two nitrides or other such compounds on Si or Ge": "an error in a change of 0.36 eV, against a bar of 0.40 and 0.26 for predicting no change"}}, "notes": ["every interface is clean and at 0 K; the search lets the outer 3 to 4 Å of each crystal mix, which for a reactive metal can take up most or all of the contact, as that may be only 11 Å thick", "the search is short and can miss the lowest arrangement, and the barriers have no image lowering or band bending", "the k-mesh is shifted to leave out the zone's centre, so states at a band's very edge aren't sampled; a negative barrier means that the Fermi level lies in the band, and its size is rough", "VASP supplied the band edges' small steps from the k-mesh to the true extrema, and the spin–orbit shift", "the two mixed elements' chemical potentials differ as the energies of formation of CdSe and CdTe do, or as nearly as the contact allows", "Cd₂SeTe is an ordered crystal, which stands for the alloy with equal parts", "a parent compound's calculated gap is 0.2 to 0.4 eV too narrow, so this crystal's is probably narrower than the real alloy's"], "caution": "Some of these results are doubtful; see the notes after them.", "electron_barrier_eV": 0.09, "hole_barrier_eV": 1.01, "hse06_band_gap_eV": 1.1, "interface_energy_J_per_m2": 1.06, "interface_energy_with_no_reservoir_J_per_m2": 1.63, "values_are": "means over the cells", "cells_without_a_result": 0, "barrier_standard_error_eV": 0.07, "barrier_standard_error_is": "from the 0.14 eV by which such a contact's cells usually scatter", "chemical_potentials_against_the_elements_eV": {"Cd": -0.55, "Se": -0.95, "Te": -0.55, "Ru": -0.71, "Al": -0.71}, "cells": [{"contact_face": "(100)", "contact_strains_percent": [6.0, 0.6], "area_angstrom2": 56.9, "formula": "Al30Cd18Ru24Se12Te10", "electron_barrier_eV": -0.08, "hole_barrier_eV": 1.18, "interface_energy_J_per_m2": 0.67, "k_mesh": [4, 4, 1], "largest_force_eV_per_angstrom": 0.115, "relaxation_settled": true, "thickest_mixed_layer_angstrom": 0.0, "contact_atoms": 54, "contact_atoms_over_3.6_angstrom_from_the_semiconductors": 38, "structure_from_the_learned_potential": {"lattice_angstrom": [[0.0, 6.324, 0.0], [-9.002, 0.0, 0.0], [-3.006, 0.029, 35.671]], "species": ["Al", "Al", "Al", "Al", "Al", "Al", "Ru", "Ru", "Ru", "Ru", "Ru", "Ru", "Al", "Al", "Al", "Al", "Al", "Al", "Se", "Se", "Te", "Te", "Cd", "Cd", "Se", "Cd", "Se", "Cd", "Cd", "Te", "Cd", "Te", "Se", "Cd", "Se", "Cd", "Cd", "Te", "Cd", "Te", "Se", "Cd", "Se", "Cd", "Cd", "Te", "Cd", "Te", "Se", "Cd", "Se", "Cd", "Cd", "Cd", "Te", "Te", "Se", "Se", "Al", "Al", "Al", "Al", "Al", "Al", "Ru", "Ru", "Ru", "Ru", "Ru", "Ru", "Al", "Al", "Al", "Al", "Al", "Al", "Ru", "Ru", "Ru", "Ru", "Ru", "Ru", "Al", "Al", "Al", "Al", "Al", "Al", "Ru", "Ru", "Ru", "Ru", "Ru", "Ru"], "cartesian_positions_angstrom": [[-5.344, 5.586, -14.978], [-8.386, 5.584, -14.973], [-5.344, 2.428, -14.978], [-8.388, 2.429, -14.972], [-2.362, 5.571, -14.926], [-2.359, 2.448, -14.927], [-6.858, 3.986, -13.502], [-6.868, 0.849, -13.468], [-3.876, 0.863, -13.425], [-0.858, 0.853, -13.41], [-3.86, 3.984, -13.35], [-0.876, 3.994, -13.337], [-5.422, 5.622, -12.233], [-8.3, 5.624, -12.229], [-8.309, 2.424, -12.165], [-5.426, 2.404, -12.162], [-2.378, 5.623, -12.129], [-2.364, 2.283, -12.064], [-4.131, 4.366, -10.595], [-0.416, 4.251, -10.581], [-6.731, 1.685, -9.238], [-2.261, 1.578, -9.169], [-8.957, 0.034, -8.722], [-4.538, 0.043, -8.646], [-4.51, 4.659, -6.67], [-6.76, 3.174, -6.815], [0.011, 4.684, -6.699], [-2.243, 3.205, -6.823], [-4.501, 6.213, -4.5], [-6.751, 1.58, -4.5], [0.0, 6.213, -4.5], [-2.25, 1.58, -4.5], [-4.501, 4.744, -2.25], [-6.751, 3.273, -2.25], [0.0, 4.744, -2.25], [-2.25, 3.273, -2.25], [-4.501, 6.213, 0.0], [-6.751, 1.58, 0.0], [0.0, 6.213, 0.0], [-2.25, 1.58, 0.0], [-4.501, 4.744, 2.25], [-6.751, 3.273, 2.25], [0.0, 4.744, 2.25], [-2.25, 3.273, 2.25], [-4.501, 6.213, 4.5], [-6.751, 1.58, 4.5], [0.0, 6.213, 4.5], [-2.25, 1.58, 4.5], [-4.515, 4.658, 6.67], [-6.762, 3.172, 6.817], [0.005, 4.679, 6.696], [-2.249, 3.202, 6.828], [-4.549, 0.046, 8.643], [-8.968, 0.036, 8.71], [-2.268, 1.577, 9.172], [-6.744, 1.681, 9.235], [-0.429, 4.266, 10.591], [-4.148, 4.358, 10.603], [-2.367, 2.316, 12.071], [-2.38, 5.659, 12.134], [-8.31, 2.453, 12.165], [-5.426, 2.439, 12.163], [-8.302, 5.658, 12.228], [-5.422, 5.655, 12.232], [-0.877, 4.026, 13.338], [-3.861, 4.016, 13.353], [-0.858, 0.885, 13.412], [-3.878, 0.894, 13.428], [-6.869, 0.881, 13.468], [-6.86, 4.018, 13.505], [-2.364, 2.478, 14.931], [-2.366, 5.603, 14.93], [-8.391, 2.458, 14.975], [-8.388, 5.617, 14.976], [-5.347, 2.458, 14.981], [-5.347, 5.618, 14.981], [-3.856, 0.872, 16.381], [-0.88, 0.873, 16.375], [-6.868, 0.876, 16.397], [-3.863, 4.035, 16.361], [-0.872, 4.037, 16.352], [-6.87, 4.038, 16.401], [-5.36, 2.466, 17.842], [-2.376, 2.466, 17.833], [-8.37, 2.46, 17.837], [-5.361, 5.605, 17.842], [-2.376, 5.606, 17.833], [-8.37, 5.613, 17.837], [-3.88, 0.872, 19.299], [-0.871, 0.876, 19.278], [-6.856, 0.871, 19.297], [-3.874, 4.035, 19.316], [-0.871, 4.038, 19.273], [-6.864, 4.035, 19.321]]}, "structure_relaxed_in_r2scan": {"lattice_angstrom": [[0.0, 6.324, 0.0], [-9.002, 0.0, 0.0], [-2.992, 0.043, 35.639]], "species": ["Al", "Al", "Al", "Al", "Al", "Al", "Ru", "Ru", "Ru", "Ru", "Ru", "Ru", "Al", "Al", "Al", "Al", "Al", "Al", "Se", "Se", "Te", "Te", "Cd", "Cd", "Se", "Cd", "Se", "Cd", "Cd", "Te", "Cd", "Te", "Se", "Cd", "Se", "Cd", "Cd", "Te", "Cd", "Te", "Se", "Cd", "Se", "Cd", "Cd", "Te", "Cd", "Te", "Se", "Cd", "Se", "Cd", "Cd", "Cd", "Te", "Te", "Se", "Se", "Al", "Al", "Al", "Al", "Al", "Al", "Ru", "Ru", "Ru", "Ru", "Ru", "Ru", "Al", "Al", "Al", "Al", "Al", "Al", "Ru", "Ru", "Ru", "Ru", "Ru", "Ru", "Al", "Al", "Al", "Al", "Al", "Al", "Ru", "Ru", "Ru", "Ru", "Ru", "Ru"], "cartesian_positions_angstrom": [[-5.363, 5.57, -14.979], [-8.396, 5.569, -14.969], [-5.357, 2.407, -14.982], [-8.405, 2.406, -14.967], [-2.374, 5.523, -14.92], [-2.371, 2.452, -14.92], [-6.865, 3.975, -13.523], [-6.875, 0.839, -13.493], [-3.882, 0.831, -13.451], [-0.877, 0.82, -13.419], [-3.88, 3.967, -13.341], [-0.882, 3.989, -13.326], [-5.447, 5.617, -12.247], [-8.289, 5.622, -12.244], [-8.318, 2.398, -12.209], [-5.44, 2.377, -12.217], [-2.399, 5.615, -12.162], [-2.376, 2.275, -12.131], [-4.124, 4.421, -10.588], [-0.332, 4.208, -10.583], [-6.71, 1.671, -9.205], [-2.251, 1.624, -9.18], [-8.973, 0.042, -8.753], [-4.505, 0.064, -8.629], [-4.497, 4.662, -6.646], [-6.755, 3.191, -6.836], [0.017, 4.703, -6.689], [-2.227, 3.218, -6.842], [-4.501, 6.213, -4.5], [-6.751, 1.58, -4.5], [0.0, 6.213, -4.5], [-2.25, 1.58, -4.5], [-4.501, 4.744, -2.25], [-6.751, 3.273, -2.25], [0.0, 4.744, -2.25], [-2.25, 3.273, -2.25], [-4.501, 6.213, 0.0], [-6.751, 1.58, 0.0], [0.0, 6.213, 0.0], [-2.25, 1.58, 0.0], [-4.501, 4.744, 2.25], [-6.751, 3.273, 2.25], [0.0, 4.744, 2.25], [-2.25, 3.273, 2.25], [-4.501, 6.213, 4.5], [-6.751, 1.58, 4.5], [0.0, 6.213, 4.5], [-2.25, 1.58, 4.5], [-4.501, 4.666, 6.648], [-6.756, 3.193, 6.833], [0.012, 4.699, 6.683], [-2.234, 3.218, 6.839], [-4.511, 0.067, 8.631], [-8.982, 0.054, 8.732], [-2.259, 1.631, 9.18], [-6.723, 1.672, 9.197], [-0.357, 4.247, 10.573], [-4.166, 4.407, 10.594], [-2.378, 2.313, 12.132], [-2.403, 5.647, 12.165], [-8.316, 2.441, 12.197], [-5.433, 2.419, 12.213], [-8.287, 5.651, 12.234], [-5.445, 5.655, 12.249], [-0.88, 4.025, 13.32], [-3.878, 4.007, 13.351], [-0.87, 0.858, 13.412], [-3.877, 0.868, 13.447], [-6.882, 0.879, 13.483], [-6.871, 4.012, 13.524], [-2.366, 2.489, 14.918], [-2.369, 5.564, 14.919], [-8.402, 2.443, 14.965], [-8.391, 5.612, 14.967], [-5.354, 2.444, 14.976], [-5.36, 5.61, 14.974], [-3.854, 0.86, 16.383], [-0.901, 0.862, 16.377], [-6.872, 0.866, 16.406], [-3.873, 4.027, 16.346], [-0.867, 4.028, 16.344], [-6.872, 4.025, 16.397], [-5.358, 2.474, 17.827], [-2.384, 2.473, 17.812], [-8.374, 2.455, 17.817], [-5.359, 5.578, 17.824], [-2.382, 5.579, 17.814], [-8.374, 5.6, 17.818], [-3.888, 0.864, 19.263], [-0.874, 0.868, 19.23], [-6.841, 0.861, 19.253], [-3.868, 4.029, 19.296], [-0.876, 4.027, 19.24], [-6.874, 4.03, 19.289]]}}, {"contact_face": "(110)", "contact_strains_percent": [0.6, -0.0], "area_angstrom2": 113.9, "formula": "Al63Cd49Ru63Se25Te31", "electron_barrier_eV": 0.1, "hole_barrier_eV": 0.99, "interface_energy_J_per_m2": 1.32, "k_mesh": [4, 2, 1], "largest_force_eV_per_angstrom": 0.067, "relaxation_settled": true, "thickest_mixed_layer_angstrom": 0.0, "contact_atoms": 126, "contact_atoms_over_3.6_angstrom_from_the_semiconductors": 90, "structure_from_the_learned_potential": {"lattice_angstrom": [[9.002, 0.0, 0.0], [0.0, 12.648, 0.0], [-0.958, 5.619, 44.554]], "species": ["Al", "Ru", "Al", "Al", "Al", "Ru", "Ru", "Ru", "Ru", "Al", "Al", "Al", "Ru", "Al", "Ru", "Ru", "Al", "Ru", "Al", "Al", "Al", "Al", "Al", "Al", "Al", "Al", "Al", "Ru", "Ru", "Ru", "Ru", "Ru", "Ru", "Ru", "Ru", "Ru", "Te", "Te", "Te", "Te", "Te", "Cd", "Cd", "Te", "Cd", "Se", "Se", "Se", "Se", "Cd", "Cd", "Cd", "Te", "Te", "Te", "Cd", "Cd", "Cd", "Cd", "Te", "Se", "Cd", "Se", "Cd", "Se", "Cd", "Se", "Cd", "Cd", "Te", "Cd", "Te", "Cd", "Te", "Cd", "Te", "Se", "Cd", "Se", "Cd", "Se", "Cd", "Se", "Cd", "Cd", "Te", "Cd", "Te", "Cd", "Te", "Cd", "Te", "Se", "Cd", "Se", "Cd", "Se", "Cd", "Se", "Cd", "Cd", "Te", "Cd", "Te", "Cd", "Te", "Cd", "Te", "Se", "Cd", "Se", "Cd", "Se", "Cd", "Se", "Cd", "Cd", "Cd", "Te", "Cd", "Te", "Cd", "Te", "Te", "Cd", "Cd", "Se", "Se", "Se", "Se", "Cd", "Cd", "Te", "Cd", "Te", "Cd", "Cd", "Te", "Te", "Te", "Se", "Ru", "Ru", "Ru", "Ru", "Ru", "Ru", "Ru", "Ru", "Ru", "Al", "Al", "Al", "Al", "Al", "Al", "Al", "Al", "Al", "Al", "Ru", "Al", "Ru", "Ru", "Al", "Ru", "Ru", "Al", "Ru", "Ru", "Ru", "Al", "Ru", "Al", "Al", "Al", "Al", "Ru", "Al", "Ru", "Al", "Ru", "Al", "Ru", "Al", "Ru", "Al", "Ru", "Al", "Ru", "Al", "Ru", "Al", "Ru", "Al", "Ru", "Al", "Ru", "Al", "Ru", "Al", "Ru", "Al", "Ru", "Al", "Ru", "Al", "Ru", "Al", "Ru", "Al", "Ru", "Al", "Ru", "Al", "Ru", "Al", "Ru", "Al", "Ru", "Al", "Ru", "Al", "Ru", "Al", "Ru", "Al", "Ru", "Al", "Ru", "Al"], "cartesian_positions_angstrom": [[5.106, 9.807, -18.232], [3.617, 7.684, -18.197], [5.117, 5.575, -18.16], [8.104, 5.578, -18.15], [8.121, 1.367, -18.145], [6.614, 3.459, -18.16], [6.609, 7.693, -18.17], [6.608, 11.922, -18.166], [0.594, 7.705, -18.161], [5.107, 1.365, -18.142], [2.114, 5.569, -18.138], [2.101, 9.811, -18.151], [3.611, 3.454, -18.153], [8.107, 9.806, -18.144], [3.605, 11.928, -18.153], [0.608, 3.463, -18.136], [2.103, 1.365, -18.12], [0.606, 11.906, -18.126], [2.117, 7.706, -16.232], [5.106, 3.479, -16.138], [5.114, 11.858, -16.122], [2.121, 3.461, -16.119], [8.107, 11.907, -16.121], [8.11, 3.547, -16.122], [2.098, 11.893, -16.12], [8.111, 7.614, -16.112], [5.094, 7.675, -16.115], [6.581, 9.788, -16.068], [3.622, 9.798, -16.063], [6.589, 5.587, -15.991], [0.671, 5.592, -15.958], [3.603, 5.564, -15.952], [6.623, 1.362, -15.942], [3.612, 1.373, -15.831], [0.612, 1.357, -15.826], [0.585, 9.805, -15.787], [2.371, 9.348, -13.914], [7.765, 9.254, -13.888], [2.15, 6.156, -13.868], [5.211, 0.754, -13.818], [8.027, 2.052, -13.814], [5.191, 5.28, -13.695], [8.079, 5.502, -13.692], [2.094, 1.078, -13.666], [2.148, 3.154, -11.551], [8.912, 4.724, -11.24], [4.515, 4.555, -11.258], [0.036, 11.457, -11.189], [4.501, 11.238, -11.172], [2.192, 10.021, -10.948], [6.83, 10.099, -10.937], [6.773, 3.273, -10.803], [2.274, 1.707, -9.077], [6.756, 7.93, -9.14], [2.255, 7.887, -9.138], [4.519, 6.216, -9.085], [4.411, 12.527, -8.901], [8.996, 6.236, -8.989], [0.126, 12.572, -8.821], [6.753, 1.454, -8.791], [9.017, 10.991, -6.696], [6.734, 9.534, -6.788], [9.006, 4.762, -6.758], [6.737, 3.332, -6.692], [4.479, 11.016, -6.71], [2.26, 9.499, -6.796], [4.5, 4.799, -6.791], [2.268, 3.281, -6.749], [9.002, 12.537, -4.5], [6.751, 7.905, -4.5], [9.002, 6.213, -4.5], [6.751, 1.58, -4.5], [4.501, 12.537, -4.5], [2.25, 7.905, -4.5], [4.501, 6.213, -4.5], [2.25, 1.58, -4.5], [9.002, 11.068, -2.25], [6.751, 9.598, -2.25], [9.002, 4.744, -2.25], [6.751, 3.273, -2.25], [4.501, 11.068, -2.25], [2.25, 9.598, -2.25], [4.501, 4.744, -2.25], [2.25, 3.273, -2.25], [9.002, 12.537, 0.0], [6.751, 7.905, 0.0], [9.002, 6.213, 0.0], [6.751, 1.58, 0.0], [4.501, 12.537, 0.0], [2.25, 7.905, 0.0], [4.501, 6.213, 0.0], [2.25, 1.58, 0.0], [9.002, 11.068, 2.25], [6.751, 9.598, 2.25], [9.002, 4.744, 2.25], [6.751, 3.273, 2.25], [4.501, 11.068, 2.25], [2.25, 9.598, 2.25], [4.501, 4.744, 2.25], [2.25, 3.273, 2.25], [9.002, 12.537, 4.5], [6.751, 7.905, 4.5], [9.002, 6.213, 4.5], [6.751, 1.58, 4.5], [4.501, 12.537, 4.5], [2.25, 7.905, 4.5], [4.501, 6.213, 4.5], [2.25, 1.58, 4.5], [8.969, 11.082, 6.743], [6.704, 9.583, 6.772], [8.989, 4.616, 6.64], [6.714, 3.176, 6.789], [4.478, 11.103, 6.766], [2.235, 9.65, 6.714], [4.525, 4.731, 6.766], [2.301, 3.208, 6.796], [8.893, 6.273, 8.672], [4.554, 6.383, 8.884], [2.199, 7.857, 8.868], [0.072, 12.561, 8.963], [6.704, 1.476, 9.084], [4.44, 12.411, 9.115], [2.291, 1.609, 9.151], [6.769, 8.058, 9.116], [6.681, 3.665, 10.788], [1.938, 3.628, 11.103], [8.827, 5.117, 11.014], [4.316, 4.914, 11.156], [4.465, 10.666, 11.174], [0.188, 10.989, 11.168], [2.15, 9.205, 11.292], [6.936, 9.61, 11.635], [1.444, 7.254, 13.492], [4.254, 6.104, 13.512], [6.963, 7.386, 13.526], [1.138, 11.533, 13.588], [4.068, 11.489, 13.608], [1.103, 2.116, 13.603], [4.25, 2.063, 13.668], [7.111, 3.455, 13.734], [7.094, 11.759, 13.965], [8.694, 7.061, 15.527], [2.653, 2.767, 15.674], [8.672, 2.798, 15.706], [2.688, 6.981, 15.756], [5.649, 7.035, 15.778], [5.644, 2.782, 15.778], [8.591, 11.171, 15.842], [5.673, 11.159, 15.867], [2.636, 11.179, 15.878], [1.169, 9.138, 15.926], [4.143, 9.111, 15.948], [1.172, 4.892, 15.944], [7.15, 0.717, 15.951], [7.148, 9.085, 15.974], [7.153, 4.974, 15.971], [1.151, 0.607, 15.994], [4.15, 0.594, 15.994], [4.152, 4.876, 16.027], [1.165, 6.984, 17.923], [8.662, 4.903, 17.944], [7.156, 6.994, 17.945], [8.665, 9.07, 17.979], [8.648, 0.672, 17.98], [1.152, 2.773, 17.96], [5.655, 0.664, 17.99], [2.648, 4.866, 17.991], [7.163, 2.78, 17.969], [5.666, 4.882, 17.998], [2.65, 0.678, 18.001], [2.651, 9.065, 18.006], [4.15, 2.768, 17.982], [5.647, 9.081, 18.014], [4.157, 6.978, 17.997], [7.153, 11.191, 17.996], [1.155, 11.193, 18.01], [4.137, 11.19, 18.021], [5.653, 11.198, 20.1], [7.157, 0.662, 20.089], [5.657, 6.983, 20.094], [7.161, 9.09, 20.093], [5.656, 2.77, 20.085], [7.166, 4.879, 20.085], [2.649, 11.202, 20.1], [4.154, 0.662, 20.093], [2.649, 6.978, 20.087], [4.149, 9.09, 20.103], [2.649, 2.772, 20.087], [4.153, 4.874, 20.093], [8.652, 11.196, 20.089], [1.144, 0.663, 20.091], [8.658, 6.983, 20.069], [1.15, 9.09, 20.095], [8.654, 2.778, 20.071], [1.145, 4.877, 20.084], [5.655, 9.09, 22.196], [7.158, 11.2, 22.198], [5.655, 4.88, 22.191], [7.163, 6.986, 22.191], [5.654, 0.662, 22.189], [7.162, 2.771, 22.18], [2.649, 9.09, 22.196], [4.151, 11.201, 22.198], [2.649, 4.88, 22.191], [4.15, 6.985, 22.192], [2.649, 0.662, 22.191], [4.151, 2.771, 22.182], [8.654, 9.091, 22.198], [1.146, 11.201, 22.201], [8.654, 4.881, 22.191], [1.147, 6.986, 22.191], [8.651, 0.662, 22.189], [1.142, 2.77, 22.184], [5.653, 6.988, 24.293], [7.159, 9.093, 24.3], [5.658, 2.777, 24.277], [7.158, 4.882, 24.296], [5.653, 11.2, 24.296], [7.15, 0.663, 24.286], [2.649, 6.986, 24.299], [4.152, 9.093, 24.295], [2.644, 2.777, 24.282], [4.149, 4.883, 24.289], [2.652, 11.198, 24.301], [4.158, 0.663, 24.276], [8.655, 6.982, 24.307], [1.147, 9.094, 24.302], [8.648, 2.776, 24.302], [1.145, 4.881, 24.299], [8.652, 11.203, 24.312], [1.143, 0.662, 24.285]]}, "structure_relaxed_in_r2scan": {"lattice_angstrom": [[9.002, 0.0, 0.0], [0.0, 12.648, 0.0], [-0.966, 5.695, 44.585]], "species": ["Al", "Ru", "Al", "Al", "Al", "Ru", "Ru", "Ru", "Ru", "Al", "Al", "Al", "Ru", "Al", "Ru", "Ru", "Al", "Ru", "Al", "Al", "Al", "Al", "Al", "Al", "Al", "Al", "Al", "Ru", "Ru", "Ru", "Ru", "Ru", "Ru", "Ru", "Ru", "Ru", "Te", "Te", "Te", "Te", "Te", "Cd", "Cd", "Te", "Cd", "Se", "Se", "Se", "Se", "Cd", "Cd", "Cd", "Te", "Te", "Te", "Cd", "Cd", "Cd", "Cd", "Te", "Se", "Cd", "Se", "Cd", "Se", "Cd", "Se", "Cd", "Cd", "Te", "Cd", "Te", "Cd", "Te", "Cd", "Te", "Se", "Cd", "Se", "Cd", "Se", "Cd", "Se", "Cd", "Cd", "Te", "Cd", "Te", "Cd", "Te", "Cd", "Te", "Se", "Cd", "Se", "Cd", "Se", "Cd", "Se", "Cd", "Cd", "Te", "Cd", "Te", "Cd", "Te", "Cd", "Te", "Se", "Cd", "Se", "Cd", "Se", "Cd", "Se", "Cd", "Cd", "Cd", "Te", "Cd", "Te", "Cd", "Te", "Te", "Cd", "Cd", "Se", "Se", "Se", "Se", "Cd", "Cd", "Te", "Cd", "Te", "Cd", "Cd", "Te", "Te", "Te", "Se", "Ru", "Ru", "Ru", "Ru", "Ru", "Ru", "Ru", "Ru", "Ru", "Al", "Al", "Al", "Al", "Al", "Al", "Al", "Al", "Al", "Al", "Ru", "Al", "Ru", "Ru", "Al", "Ru", "Ru", "Al", "Ru", "Ru", "Ru", "Al", "Ru", "Al", "Al", "Al", "Al", "Ru", "Al", "Ru", "Al", "Ru", "Al", "Ru", "Al", "Ru", "Al", "Ru", "Al", "Ru", "Al", "Ru", "Al", "Ru", "Al", "Ru", "Al", "Ru", "Al", "Ru", "Al", "Ru", "Al", "Ru", "Al", "Ru", "Al", "Ru", "Al", "Ru", "Al", "Ru", "Al", "Ru", "Al", "Ru", "Al", "Ru", "Al", "Ru", "Al", "Ru", "Al", "Ru", "Al", "Ru", "Al", "Ru", "Al", "Ru", "Al"], "cartesian_positions_angstrom": [[5.122, 9.749, -18.24], [3.629, 7.629, -18.202], [5.127, 5.513, -18.172], [8.132, 5.512, -18.142], [8.158, 1.301, -18.133], [6.633, 3.38, -18.174], [6.629, 7.642, -18.177], [6.64, 11.859, -18.172], [0.628, 7.635, -18.181], [5.124, 1.288, -18.124], [2.142, 5.504, -18.13], [2.119, 9.739, -18.14], [3.633, 3.377, -18.165], [8.14, 9.742, -18.132], [3.618, 11.857, -18.169], [0.636, 3.398, -18.165], [2.12, 1.297, -18.109], [0.636, 11.838, -18.144], [2.134, 7.627, -16.177], [5.128, 3.409, -16.14], [5.121, 11.786, -16.148], [2.143, 3.403, -16.126], [8.154, 11.826, -16.138], [8.136, 3.495, -16.146], [2.116, 11.814, -16.122], [8.158, 7.543, -16.143], [5.097, 7.623, -16.117], [6.596, 9.714, -16.087], [3.652, 9.721, -16.081], [6.59, 5.528, -16.033], [0.691, 5.519, -16.001], [3.646, 5.499, -15.984], [6.652, 1.285, -15.933], [3.631, 1.302, -15.824], [0.642, 1.299, -15.846], [0.598, 9.719, -15.804], [2.405, 9.46, -13.902], [7.77, 9.182, -13.893], [2.142, 5.846, -13.857], [5.254, 0.688, -13.823], [8.055, 2.022, -13.828], [5.207, 5.328, -13.698], [8.088, 5.513, -13.716], [2.103, 1.093, -13.664], [2.135, 3.312, -11.703], [8.85, 4.762, -11.199], [4.538, 4.603, -11.229], [0.014, 11.422, -11.189], [4.47, 11.203, -11.149], [2.163, 9.979, -10.922], [6.806, 10.1, -10.904], [6.748, 3.279, -10.796], [2.256, 1.768, -9.171], [6.733, 7.936, -9.096], [2.229, 7.862, -9.096], [4.51, 6.21, -9.046], [4.363, 12.556, -8.915], [8.953, 6.225, -8.947], [0.142, 12.596, -8.845], [6.74, 1.441, -8.798], [9.018, 11.017, -6.701], [6.728, 9.578, -6.78], [9.0, 4.742, -6.732], [6.729, 3.325, -6.71], [4.466, 11.038, -6.708], [2.253, 9.526, -6.79], [4.49, 4.78, -6.766], [2.261, 3.259, -6.792], [9.002, 12.537, -4.5], [6.751, 7.905, -4.5], [9.002, 6.213, -4.5], [6.751, 1.58, -4.5], [4.501, 12.537, -4.5], [2.25, 7.905, -4.5], [4.501, 6.213, -4.5], [2.25, 1.58, -4.5], [9.002, 11.068, -2.25], [6.751, 9.598, -2.25], [9.002, 4.744, -2.25], [6.751, 3.273, -2.25], [4.501, 11.068, -2.25], [2.25, 9.598, -2.25], [4.501, 4.744, -2.25], [2.25, 3.273, -2.25], [9.002, 12.537, 0.0], [6.751, 7.905, 0.0], [9.002, 6.213, 0.0], [6.751, 1.58, 0.0], [4.501, 12.537, 0.0], [2.25, 7.905, 0.0], [4.501, 6.213, 0.0], [2.25, 1.58, 0.0], [9.002, 11.068, 2.25], [6.751, 9.598, 2.25], [9.002, 4.744, 2.25], [6.751, 3.273, 2.25], [4.501, 11.068, 2.25], [2.25, 9.598, 2.25], [4.501, 4.744, 2.25], [2.25, 3.273, 2.25], [9.002, 12.537, 4.5], [6.751, 7.905, 4.5], [9.002, 6.213, 4.5], [6.751, 1.58, 4.5], [4.501, 12.537, 4.5], [2.25, 7.905, 4.5], [4.501, 6.213, 4.5], [2.25, 1.58, 4.5], [8.972, 11.092, 6.74], [6.71, 9.607, 6.774], [8.987, 4.599, 6.618], [6.716, 3.161, 6.81], [4.479, 11.106, 6.762], [2.236, 9.666, 6.715], [4.532, 4.718, 6.75], [2.301, 3.212, 6.806], [8.896, 6.252, 8.656], [4.555, 6.361, 8.87], [2.201, 7.842, 8.843], [0.082, 12.56, 8.973], [6.696, 1.455, 9.1], [4.427, 12.382, 9.132], [2.3, 1.613, 9.157], [6.772, 8.044, 9.096], [6.649, 3.657, 10.79], [1.956, 3.653, 11.119], [8.812, 5.088, 10.986], [4.318, 4.948, 11.18], [4.471, 10.633, 11.177], [0.188, 10.969, 11.136], [2.152, 9.21, 11.269], [6.951, 9.536, 11.654], [1.433, 7.285, 13.492], [4.204, 6.171, 13.551], [6.989, 7.25, 13.526], [1.139, 11.571, 13.573], [4.077, 11.502, 13.612], [1.126, 2.123, 13.59], [4.284, 2.03, 13.675], [7.142, 3.43, 13.729], [7.097, 11.393, 13.965], [8.698, 7.067, 15.54], [2.67, 2.793, 15.669], [8.694, 2.774, 15.72], [2.672, 6.987, 15.799], [5.685, 7.029, 15.802], [5.67, 2.775, 15.779], [8.621, 11.198, 15.864], [5.664, 11.178, 15.891], [2.643, 11.179, 15.906], [1.162, 9.142, 15.944], [4.161, 9.101, 15.959], [1.166, 4.902, 15.958], [7.163, 0.691, 15.999], [7.166, 9.099, 15.983], [7.176, 4.959, 15.991], [1.174, 0.614, 16.031], [4.145, 0.603, 16.03], [4.173, 4.888, 16.054], [1.156, 6.988, 17.922], [8.672, 4.897, 17.973], [7.171, 6.996, 17.95], [8.669, 9.087, 18.009], [8.664, 0.679, 18.021], [1.165, 2.785, 17.957], [5.661, 0.676, 18.026], [2.654, 4.879, 18.006], [7.178, 2.784, 17.973], [5.683, 4.883, 18.016], [2.66, 0.688, 18.042], [2.658, 9.063, 18.023], [4.16, 2.785, 17.976], [5.663, 9.094, 18.036], [4.178, 6.983, 17.984], [7.163, 11.206, 18.002], [1.168, 11.196, 18.033], [4.141, 11.192, 18.041], [5.668, 11.205, 20.122], [7.17, 0.674, 20.115], [5.668, 6.99, 20.105], [7.169, 9.096, 20.115], [5.665, 2.783, 20.102], [7.178, 4.892, 20.104], [2.66, 11.21, 20.128], [4.169, 0.667, 20.122], [2.658, 6.989, 20.091], [4.161, 9.1, 20.117], [2.663, 2.774, 20.096], [4.164, 4.887, 20.101], [8.658, 11.203, 20.11], [1.15, 0.669, 20.121], [8.671, 6.994, 20.077], [1.161, 9.101, 20.116], [8.669, 2.789, 20.085], [1.158, 4.887, 20.098], [5.663, 9.101, 22.222], [7.171, 11.207, 22.225], [5.665, 4.887, 22.213], [7.173, 6.994, 22.209], [5.67, 0.67, 22.213], [7.177, 2.781, 22.201], [2.668, 9.101, 22.219], [4.166, 11.212, 22.224], [2.662, 4.885, 22.205], [4.162, 6.992, 22.211], [2.66, 0.668, 22.212], [4.164, 2.775, 22.206], [8.665, 9.1, 22.217], [1.154, 11.208, 22.222], [8.67, 4.889, 22.208], [1.16, 6.997, 22.206], [8.661, 0.669, 22.214], [1.152, 2.776, 22.204], [5.666, 6.993, 24.326], [7.174, 9.102, 24.322], [5.678, 2.782, 24.302], [7.177, 4.89, 24.32], [5.665, 11.208, 24.324], [7.165, 0.666, 24.316], [2.66, 6.985, 24.33], [4.16, 9.098, 24.324], [2.652, 2.786, 24.298], [4.164, 4.885, 24.317], [2.66, 11.207, 24.325], [4.166, 0.672, 24.304], [8.67, 6.992, 24.33], [1.164, 9.099, 24.322], [8.661, 2.78, 24.331], [1.154, 4.884, 24.32], [8.669, 11.21, 24.334], [1.16, 0.672, 24.307]]}}, {"contact_face": "(110)", "contact_strains_percent": [0.6, -0.0], "area_angstrom2": 113.9, "formula": "Al64Cd51Ru63Se24Te29", "electron_barrier_eV": 0.08, "hole_barrier_eV": 1.02, "interface_energy_J_per_m2": 1.3, "rough_electron_barriers_at_the_semiconductors_upper_and_lower_faces_from_the_field_in_its_middle_eV": [0.23, -0.08], "k_mesh": [4, 2, 1], "largest_force_eV_per_angstrom": 0.093, "relaxation_settled": true, "thickest_mixed_layer_angstrom": 0.0, "contact_atoms": 127, "contact_atoms_over_3.6_angstrom_from_the_semiconductors": 90, "structure_from_the_learned_potential": {"lattice_angstrom": [[9.002, 0.0, 0.0], [0.0, 12.648, 0.0], [-3.312, 1.525, 44.179]], "species": ["Al", "Al", "Ru", "Ru", "Ru", "Ru", "Ru", "Al", "Ru", "Ru", "Ru", "Ru", "Al", "Al", "Al", "Al", "Al", "Al", "Al", "Al", "Al", "Al", "Al", "Al", "Al", "Al", "Al", "Ru", "Ru", "Ru", "Ru", "Ru", "Ru", "Ru", "Ru", "Ru", "Te", "Te", "Cd", "Te", "Te", "Te", "Cd", "Cd", "Cd", "Cd", "Cd", "Cd", "Se", "Se", "Se", "Se", "Cd", "Te", "Te", "Cd", "Te", "Te", "Cd", "Cd", "Cd", "Se", "Cd", "Se", "Cd", "Se", "Cd", "Se", "Cd", "Cd", "Te", "Cd", "Te", "Cd", "Te", "Cd", "Te", "Se", "Cd", "Se", "Cd", "Se", "Cd", "Se", "Cd", "Cd", "Te", "Cd", "Te", "Cd", "Te", "Cd", "Te", "Se", "Cd", "Se", "Cd", "Se", "Cd", "Se", "Cd", "Cd", "Te", "Cd", "Te", "Cd", "Te", "Cd", "Te", "Se", "Cd", "Se", "Cd", "Se", "Cd", "Se", "Cd", "Cd", "Cd", "Cd", "Cd", "Te", "Te", "Te", "Te", "Se", "Se", "Cd", "Cd", "Se", "Cd", "Se", "Cd", "Cd", "Te", "Cd", "Te", "Te", "Cd", "Te", "Al", "Ru", "Ru", "Ru", "Ru", "Ru", "Ru", "Ru", "Ru", "Ru", "Al", "Al", "Al", "Al", "Al", "Al", "Al", "Al", "Al", "Al", "Al", "Al", "Al", "Al", "Al", "Al", "Ru", "Ru", "Ru", "Ru", "Ru", "Ru", "Ru", "Ru", "Ru", "Al", "Al", "Ru", "Al", "Ru", "Al", "Ru", "Al", "Ru", "Al", "Ru", "Al", "Ru", "Al", "Ru", "Al", "Ru", "Al", "Ru", "Al", "Ru", "Al", "Ru", "Al", "Ru", "Al", "Ru", "Al", "Ru", "Al", "Ru", "Al", "Ru", "Al", "Ru", "Al", "Ru", "Al", "Ru", "Al", "Ru", "Al", "Ru", "Al", "Ru", "Al", "Ru", "Al", "Ru", "Al", "Ru", "Al", "Ru", "Al", "Ru", "Al"], "cartesian_positions_angstrom": [[3.92, 10.423, -18.079], [0.907, 6.205, -18.078], [7.414, 6.909, -18.092], [5.419, 12.529, -18.088], [8.406, 4.096, -18.093], [6.423, 9.724, -18.082], [0.416, 1.282, -18.078], [2.909, 0.582, -18.061], [3.418, 5.514, -18.076], [4.411, 2.694, -18.076], [1.409, 11.114, -18.072], [2.416, 8.313, -18.068], [5.919, 4.802, -18.058], [1.911, 3.4, -18.053], [7.915, 11.825, -18.044], [4.911, 7.624, -18.029], [6.914, 1.988, -18.029], [8.922, 9.008, -18.016], [3.98, 4.128, -16.093], [4.877, 1.279, -16.068], [6.929, 8.317, -16.065], [5.952, 11.14, -16.06], [7.869, 5.488, -16.064], [8.908, 2.68, -16.058], [0.859, 12.508, -16.058], [2.882, 6.902, -16.033], [1.958, 9.71, -16.032], [3.402, 11.848, -15.914], [1.373, 4.777, -15.901], [5.427, 6.27, -15.855], [4.436, 9.043, -15.839], [7.405, 0.602, -15.838], [0.407, 7.574, -15.827], [6.443, 3.369, -15.828], [8.428, 10.366, -15.817], [2.391, 1.977, -15.808], [2.502, 3.674, -13.846], [2.39, 0.326, -13.748], [4.441, 10.794, -13.666], [0.096, 8.967, -13.649], [4.926, 7.697, -13.65], [6.405, 1.78, -13.639], [5.415, 4.717, -13.607], [0.325, 5.901, -13.606], [8.444, 12.093, -13.556], [6.776, 9.145, -11.598], [1.862, 9.784, -11.326], [7.123, 3.185, -11.165], [0.098, 4.948, -11.146], [4.423, 10.671, -11.092], [8.596, 11.223, -11.054], [4.811, 4.65, -10.996], [2.385, 3.525, -10.943], [2.219, 7.94, -9.145], [6.789, 7.965, -9.03], [4.525, 12.465, -9.092], [2.258, 1.512, -9.053], [6.718, 1.572, -8.946], [4.543, 6.348, -8.938], [8.946, 12.575, -8.788], [-0.008, 6.296, -8.788], [9.039, 10.999, -6.681], [6.734, 9.618, -6.733], [8.996, 4.674, -6.711], [6.675, 3.3, -6.712], [4.494, 11.081, -6.778], [2.303, 9.519, -6.8], [4.452, 4.779, -6.762], [2.271, 3.212, -6.769], [9.002, 12.537, -4.5], [6.751, 7.905, -4.5], [9.002, 6.213, -4.5], [6.751, 1.58, -4.5], [4.501, 12.537, -4.5], [2.25, 7.905, -4.5], [4.501, 6.213, -4.5], [2.25, 1.58, -4.5], [9.002, 11.068, -2.25], [6.751, 9.598, -2.25], [9.002, 4.744, -2.25], [6.751, 3.273, -2.25], [4.501, 11.068, -2.25], [2.25, 9.598, -2.25], [4.501, 4.744, -2.25], [2.25, 3.273, -2.25], [9.002, 12.537, 0.0], [6.751, 7.905, 0.0], [9.002, 6.213, 0.0], [6.751, 1.58, 0.0], [4.501, 12.537, 0.0], [2.25, 7.905, 0.0], [4.501, 6.213, 0.0], [2.25, 1.58, 0.0], [9.002, 11.068, 2.25], [6.751, 9.598, 2.25], [9.002, 4.744, 2.25], [6.751, 3.273, 2.25], [4.501, 11.068, 2.25], [2.25, 9.598, 2.25], [4.501, 4.744, 2.25], [2.25, 3.273, 2.25], [9.002, 12.537, 4.5], [6.751, 7.905, 4.5], [9.002, 6.213, 4.5], [6.751, 1.58, 4.5], [4.501, 12.537, 4.5], [2.25, 7.905, 4.5], [4.501, 6.213, 4.5], [2.25, 1.58, 4.5], [8.973, 11.054, 6.703], [6.69, 9.616, 6.749], [9.05, 4.588, 6.653], [6.763, 3.103, 6.872], [4.507, 11.166, 6.793], [2.289, 9.644, 6.732], [4.559, 4.677, 6.698], [2.344, 3.185, 6.814], [8.822, 0.16, 8.688], [0.023, 6.221, 8.683], [4.756, 0.092, 9.043], [4.545, 6.174, 8.874], [2.291, 7.856, 8.918], [6.818, 7.83, 8.957], [2.259, 1.558, 9.111], [6.807, 1.926, 9.388], [5.08, 10.63, 10.684], [0.281, 11.215, 10.841], [2.628, 9.844, 10.89], [1.542, 3.289, 11.209], [3.803, 4.918, 11.208], [7.77, 9.08, 11.322], [0.065, 5.525, 11.505], [2.478, 6.153, 13.209], [5.574, 10.662, 13.218], [8.645, 2.115, 13.24], [0.978, 12.074, 13.233], [6.19, 7.596, 13.286], [1.327, 8.972, 13.345], [4.249, 3.616, 13.331], [3.973, 0.591, 13.343], [7.922, 5.084, 13.546], [8.136, 3.517, 15.414], [7.102, 6.356, 15.444], [6.09, 9.127, 15.452], [2.107, 7.71, 15.48], [5.086, 11.999, 15.484], [0.05, 0.728, 15.48], [1.086, 10.488, 15.495], [4.109, 2.104, 15.519], [3.127, 4.895, 15.604], [7.588, 11.246, 15.63], [1.638, 2.813, 15.65], [4.551, 7.013, 15.67], [3.618, 9.849, 15.666], [2.526, -0.019, 15.678], [0.633, 5.628, 15.681], [8.57, 8.415, 15.693], [6.582, 1.418, 15.695], [5.65, 4.215, 15.694], [1.599, 9.129, 17.661], [6.592, 7.744, 17.665], [8.604, 2.102, 17.665], [7.61, 4.922, 17.676], [5.596, 10.551, 17.674], [4.597, 0.706, 17.676], [0.586, 11.944, 17.683], [8.089, 9.844, 17.701], [3.09, 11.242, 17.7], [4.1, 8.435, 17.703], [2.09, 1.401, 17.705], [7.099, -0.004, 17.708], [1.088, 4.206, 17.71], [0.095, 7.02, 17.711], [5.12, 5.626, 17.715], [6.119, 2.822, 17.72], [2.601, 6.316, 17.704], [3.608, 3.506, 17.713], [2.1, 7.734, 19.793], [4.601, 7.032, 19.804], [7.104, 6.33, 19.794], [0.603, 5.622, 19.805], [3.102, 4.919, 19.805], [5.605, 4.219, 19.812], [1.1, 10.541, 19.79], [3.6, 9.84, 19.798], [6.1, 9.139, 19.791], [8.601, 8.439, 19.799], [0.101, 0.704, 19.797], [2.6, 0.0, 19.8], [5.098, 11.947, 19.794], [7.601, 11.245, 19.804], [8.105, 3.513, 19.796], [1.604, 2.81, 19.805], [4.104, 2.104, 19.8], [6.605, 1.402, 19.807], [0.1, 7.03, 21.902], [2.6, 6.33, 21.908], [5.101, 5.624, 21.904], [7.602, 4.92, 21.9], [1.102, 4.219, 21.903], [3.603, 3.511, 21.908], [8.101, 9.84, 21.902], [1.6, 9.137, 21.901], [4.101, 8.436, 21.901], [6.6, 7.735, 21.901], [7.102, -0.0, 21.905], [0.602, 11.944, 21.901], [3.101, 11.244, 21.901], [5.601, 10.543, 21.902], [6.103, 2.809, 21.906], [8.603, 2.111, 21.904], [2.102, 1.405, 21.903], [4.603, 0.7, 21.91], [7.103, 6.326, 24.005], [0.6, 5.627, 24.004], [3.098, 4.916, 24.013], [5.603, 4.216, 24.001], [8.103, 3.517, 24.013], [1.6, 2.811, 24.0], [6.101, 9.142, 24.014], [8.6, 8.438, 24.002], [2.099, 7.735, 24.014], [4.6, 7.029, 23.996], [5.103, 11.943, 24.02], [7.604, 11.242, 24.006], [1.102, 10.538, 24.012], [3.6, 9.841, 23.999], [4.104, 2.109, 24.016], [6.604, 1.403, 24.007], [0.099, 0.703, 24.006], [2.602, 0.0, 23.998]]}, "structure_relaxed_in_r2scan": {"lattice_angstrom": [[9.002, 0.0, 0.0], [0.0, 12.648, 0.0], [-3.317, 1.523, 44.178]], "species": ["Al", "Al", "Ru", "Ru", "Ru", "Ru", "Ru", "Al", "Ru", "Ru", "Ru", "Ru", "Al", "Al", "Al", "Al", "Al", "Al", "Al", "Al", "Al", "Al", "Al", "Al", "Al", "Al", "Al", "Ru", "Ru", "Ru", "Ru", "Ru", "Ru", "Ru", "Ru", "Ru", "Te", "Te", "Cd", "Te", "Te", "Te", "Cd", "Cd", "Cd", "Cd", "Cd", "Cd", "Se", "Se", "Se", "Se", "Cd", "Te", "Te", "Cd", "Te", "Te", "Cd", "Cd", "Cd", "Se", "Cd", "Se", "Cd", "Se", "Cd", "Se", "Cd", "Cd", "Te", "Cd", "Te", "Cd", "Te", "Cd", "Te", "Se", "Cd", "Se", "Cd", "Se", "Cd", "Se", "Cd", "Cd", "Te", "Cd", "Te", "Cd", "Te", "Cd", "Te", "Se", "Cd", "Se", "Cd", "Se", "Cd", "Se", "Cd", "Cd", "Te", "Cd", "Te", "Cd", "Te", "Cd", "Te", "Se", "Cd", "Se", "Cd", "Se", "Cd", "Se", "Cd", "Cd", "Cd", "Cd", "Cd", "Te", "Te", "Te", "Te", "Se", "Se", "Cd", "Cd", "Se", "Cd", "Se", "Cd", "Cd", "Te", "Cd", "Te", "Te", "Cd", "Te", "Al", "Ru", "Ru", "Ru", "Ru", "Ru", "Ru", "Ru", "Ru", "Ru", "Al", "Al", "Al", "Al", "Al", "Al", "Al", "Al", "Al", "Al", "Al", "Al", "Al", "Al", "Al", "Al", "Ru", "Ru", "Ru", "Ru", "Ru", "Ru", "Ru", "Ru", "Ru", "Al", "Al", "Ru", "Al", "Ru", "Al", "Ru", "Al", "Ru", "Al", "Ru", "Al", "Ru", "Al", "Ru", "Al", "Ru", "Al", "Ru", "Al", "Ru", "Al", "Ru", "Al", "Ru", "Al", "Ru", "Al", "Ru", "Al", "Ru", "Al", "Ru", "Al", "Ru", "Al", "Ru", "Al", "Ru", "Al", "Ru", "Al", "Ru", "Al", "Ru", "Al", "Ru", "Al", "Ru", "Al", "Ru", "Al", "Ru", "Al", "Ru", "Al"], "cartesian_positions_angstrom": [[3.926, 10.423, -18.065], [0.898, 6.209, -18.066], [7.403, 6.91, -18.106], [5.418, 12.538, -18.099], [8.409, 4.088, -18.1], [6.424, 9.724, -18.102], [0.414, 1.281, -18.092], [2.91, 0.585, -18.06], [3.415, 5.519, -18.089], [4.409, 2.7, -18.1], [1.412, 11.113, -18.093], [2.416, 8.315, -18.082], [5.92, 4.802, -18.028], [1.909, 3.398, -18.05], [7.916, 11.821, -18.016], [4.908, 7.626, -18.013], [6.916, 1.994, -18.016], [8.921, 9.011, -18.004], [3.971, 4.126, -16.108], [4.885, 1.294, -16.092], [6.922, 8.323, -16.087], [5.959, 11.147, -16.077], [7.86, 5.483, -16.08], [8.913, 2.674, -16.068], [0.873, 12.506, -16.071], [2.881, 6.913, -16.041], [1.955, 9.717, -16.049], [3.41, 11.856, -15.937], [1.37, 4.779, -15.932], [5.406, 6.278, -15.842], [4.449, 9.042, -15.85], [7.404, 0.612, -15.843], [0.388, 7.581, -15.854], [6.437, 3.359, -15.822], [8.436, 10.367, -15.817], [2.399, 1.98, -15.818], [2.439, 3.648, -13.832], [2.503, 0.374, -13.715], [4.42, 10.762, -13.679], [0.091, 8.954, -13.646], [4.848, 7.68, -13.623], [6.514, 1.819, -13.609], [5.378, 4.713, -13.606], [0.348, 5.905, -13.632], [8.501, 12.098, -13.563], [6.787, 9.109, -11.667], [1.838, 9.81, -11.278], [7.143, 3.173, -11.131], [0.093, 4.961, -11.132], [4.412, 10.637, -11.079], [8.592, 11.232, -11.029], [4.802, 4.601, -10.986], [2.356, 3.513, -10.941], [2.231, 7.922, -9.136], [6.796, 7.977, -9.043], [4.517, 12.45, -9.125], [2.253, 1.508, -9.032], [6.713, 1.554, -8.914], [4.567, 6.328, -8.969], [8.945, 12.561, -8.769], [-0.014, 6.292, -8.778], [9.045, 10.987, -6.662], [6.728, 9.627, -6.751], [8.997, 4.673, -6.697], [6.671, 3.316, -6.718], [4.495, 11.09, -6.772], [2.316, 9.525, -6.812], [4.452, 4.788, -6.756], [2.276, 3.224, -6.775], [9.002, 12.537, -4.5], [6.751, 7.905, -4.5], [9.002, 6.213, -4.5], [6.751, 1.58, -4.5], [4.501, 12.537, -4.5], [2.25, 7.905, -4.5], [4.501, 6.213, -4.5], [2.25, 1.58, -4.5], [9.002, 11.068, -2.25], [6.751, 9.598, -2.25], [9.002, 4.744, -2.25], [6.751, 3.273, -2.25], [4.501, 11.068, -2.25], [2.25, 9.598, -2.25], [4.501, 4.744, -2.25], [2.25, 3.273, -2.25], [9.002, 12.537, 0.0], [6.751, 7.905, 0.0], [9.002, 6.213, 0.0], [6.751, 1.58, 0.0], [4.501, 12.537, 0.0], [2.25, 7.905, 0.0], [4.501, 6.213, 0.0], [2.25, 1.58, 0.0], [9.002, 11.068, 2.25], [6.751, 9.598, 2.25], [9.002, 4.744, 2.25], [6.751, 3.273, 2.25], [4.501, 11.068, 2.25], [2.25, 9.598, 2.25], [4.501, 4.744, 2.25], [2.25, 3.273, 2.25], [9.002, 12.537, 4.5], [6.751, 7.905, 4.5], [9.002, 6.213, 4.5], [6.751, 1.58, 4.5], [4.501, 12.537, 4.5], [2.25, 7.905, 4.5], [4.501, 6.213, 4.5], [2.25, 1.58, 4.5], [8.975, 11.047, 6.69], [6.687, 9.615, 6.772], [9.056, 4.589, 6.634], [6.76, 3.126, 6.864], [4.51, 11.171, 6.789], [2.296, 9.658, 6.735], [4.567, 4.699, 6.702], [2.357, 3.211, 6.811], [8.836, 0.164, 8.668], [0.014, 6.238, 8.644], [4.754, 0.095, 9.066], [4.562, 6.182, 8.901], [2.298, 7.854, 8.907], [6.828, 7.856, 9.002], [2.269, 1.574, 9.09], [6.816, 1.93, 9.358], [5.101, 10.637, 10.663], [0.286, 11.23, 10.816], [2.635, 9.944, 10.792], [1.51, 3.265, 11.218], [3.78, 4.913, 11.209], [8.015, 8.957, 11.403], [0.034, 5.51, 11.494], [2.401, 6.12, 13.207], [5.558, 10.656, 13.222], [8.613, 2.086, 13.215], [0.971, 12.071, 13.238], [6.3, 7.636, 13.275], [1.492, 9.01, 13.329], [4.264, 3.621, 13.347], [4.053, 0.625, 13.342], [7.937, 5.067, 13.552], [8.117, 3.494, 15.411], [7.107, 6.359, 15.439], [6.091, 9.114, 15.46], [2.096, 7.702, 15.498], [5.077, 11.992, 15.516], [0.03, 0.726, 15.481], [1.081, 10.478, 15.501], [4.094, 2.123, 15.548], [3.112, 4.89, 15.618], [7.578, 11.24, 15.653], [1.623, 2.79, 15.653], [4.543, 7.011, 15.687], [3.612, 9.847, 15.673], [2.525, -0.01, 15.686], [0.62, 5.61, 15.704], [8.58, 8.416, 15.712], [6.565, 1.414, 15.706], [5.648, 4.228, 15.711], [1.592, 9.123, 17.654], [6.586, 7.741, 17.652], [8.595, 2.091, 17.649], [7.602, 4.92, 17.647], [5.591, 10.544, 17.662], [4.587, 0.705, 17.669], [0.571, 11.942, 17.651], [8.084, 9.837, 17.716], [3.079, 11.238, 17.71], [4.089, 8.434, 17.716], [2.077, 1.396, 17.723], [7.085, -0.005, 17.72], [1.081, 4.192, 17.718], [0.087, 7.014, 17.727], [5.115, 5.627, 17.725], [6.112, 2.821, 17.732], [2.592, 6.313, 17.708], [3.599, 3.505, 17.726], [2.087, 7.734, 19.799], [4.589, 7.031, 19.805], [7.096, 6.324, 19.788], [0.599, 5.616, 19.804], [3.097, 4.919, 19.81], [5.596, 4.214, 19.812], [1.088, 10.543, 19.784], [3.588, 9.836, 19.802], [6.089, 9.132, 19.788], [8.591, 8.437, 19.799], [0.094, 0.7, 19.795], [2.592, -0.007, 19.803], [5.087, 11.941, 19.794], [7.59, 11.24, 19.802], [8.1, 3.512, 19.782], [1.598, 2.807, 19.81], [4.094, 2.094, 19.803], [6.596, 1.398, 19.806], [0.09, 7.029, 21.898], [2.593, 6.333, 21.913], [5.096, 5.62, 21.902], [7.597, 4.913, 21.893], [1.096, 4.218, 21.901], [3.597, 3.505, 21.911], [8.095, 9.835, 21.898], [1.592, 9.137, 21.902], [4.092, 8.434, 21.902], [6.589, 7.734, 21.902], [7.096, -0.001, 21.902], [0.595, 11.937, 21.901], [3.096, 11.241, 21.902], [5.598, 10.539, 21.903], [6.097, 2.806, 21.901], [8.596, 2.112, 21.9], [2.094, 1.4, 21.904], [4.596, 0.696, 21.914], [7.098, 6.322, 24.002], [0.597, 5.627, 23.997], [3.091, 4.919, 24.014], [5.592, 4.21, 23.997], [8.097, 3.518, 24.01], [1.597, 2.809, 23.994], [6.095, 9.138, 24.015], [8.593, 8.438, 23.999], [2.09, 7.734, 24.021], [4.593, 7.026, 23.997], [5.102, 11.941, 24.023], [7.6, 11.236, 24.0], [1.099, 10.538, 24.013], [3.597, 9.839, 23.995], [4.098, 2.102, 24.02], [6.596, 1.403, 24.001], [0.093, 0.7, 24.001], [2.598, 0.0, 23.997]]}}, {"contact_face": "(100)", "contact_strains_percent": [1.2, -5.2], "area_angstrom2": 85.4, "formula": "Al50Cd27Ru40Se17Te16", "electron_barrier_eV": 0.25, "hole_barrier_eV": 0.84, "interface_energy_J_per_m2": 0.96, "k_mesh": [4, 2, 1], "largest_force_eV_per_angstrom": 0.082, "relaxation_settled": true, "thickest_mixed_layer_angstrom": 0.0, "contact_atoms": 90, "contact_atoms_over_3.6_angstrom_from_the_semiconductors": 66, "structure_from_the_learned_potential": {"lattice_angstrom": [[0.0, 6.324, 0.0], [-13.502, 0.0, 0.0], [-3.897, 0.201, 36.994]], "species": ["Al", "Al", "Al", "Al", "Al", "Al", "Al", "Al", "Al", "Al", "Ru", "Ru", "Ru", "Ru", "Ru", "Ru", "Ru", "Ru", "Ru", "Ru", "Al", "Al", "Al", "Al", "Al", "Al", "Al", "Al", "Al", "Al", "Se", "Se", "Te", "Te", "Te", "Te", "Cd", "Cd", "Cd", "Se", "Cd", "Se", "Cd", "Se", "Cd", "Cd", "Te", "Cd", "Te", "Cd", "Te", "Se", "Cd", "Se", "Cd", "Se", "Cd", "Cd", "Te", "Cd", "Te", "Cd", "Te", "Se", "Cd", "Se", "Cd", "Se", "Cd", "Cd", "Te", "Cd", "Te", "Cd", "Te", "Se", "Cd", "Se", "Cd", "Se", "Cd", "Cd", "Cd", "Cd", "Te", "Te", "Te", "Se", "Se", "Se", "Al", "Al", "Al", "Al", "Al", "Al", "Al", "Al", "Al", "Al", "Ru", "Ru", "Ru", "Ru", "Ru", "Ru", "Ru", "Ru", "Ru", "Ru", "Al", "Al", "Al", "Al", "Al", "Al", "Al", "Al", "Al", "Al", "Ru", "Ru", "Ru", "Ru", "Ru", "Ru", "Ru", "Ru", "Ru", "Ru", "Al", "Al", "Al", "Al", "Al", "Al", "Al", "Al", "Al", "Al", "Ru", "Ru", "Ru", "Ru", "Ru", "Ru", "Ru", "Ru", "Ru", "Ru"], "cartesian_positions_angstrom": [[-3.072, 0.546, -15.563], [-1.706, 4.322, -15.56], [-0.356, 1.79, -15.553], [-4.421, 3.046, -15.557], [-12.515, 5.612, -15.543], [-7.113, 1.788, -15.542], [-11.139, 3.031, -15.533], [-5.778, 5.583, -15.545], [-9.806, 0.532, -15.527], [-8.451, 4.305, -15.523], [-13.163, 3.691, -14.044], [-3.736, 4.959, -14.067], [-10.501, 4.933, -14.036], [-1.076, 6.227, -14.014], [-2.384, 2.446, -13.988], [-7.772, 6.223, -13.988], [-5.085, 1.159, -13.969], [-6.435, 3.67, -13.976], [-11.832, 1.159, -13.915], [-9.12, 2.391, -13.921], [-0.385, 1.802, -12.649], [-12.562, 5.604, -12.626], [-1.718, 4.34, -12.623], [-4.41, 3.056, -12.626], [-5.754, 5.577, -12.628], [-3.069, 0.54, -12.605], [-8.417, 4.306, -12.606], [-11.119, 3.053, -12.566], [-9.801, 0.467, -12.536], [-7.079, 1.776, -12.505], [-4.026, 4.885, -10.931], [-9.755, 5.025, -10.752], [-13.477, 4.073, -10.61], [-6.758, 1.662, -9.436], [-2.263, 1.576, -9.213], [-11.184, 1.684, -9.088], [-13.444, 0.112, -8.638], [-4.539, 0.099, -8.601], [-8.95, 0.117, -8.549], [-8.964, 4.653, -6.65], [-11.274, 3.24, -6.78], [-4.532, 4.644, -6.69], [-6.758, 3.145, -6.891], [-0.03, 4.687, -6.66], [-2.255, 3.161, -6.856], [-9.002, 6.213, -4.5], [-11.252, 1.58, -4.5], [-4.501, 6.213, -4.5], [-6.751, 1.58, -4.5], [0.0, 6.213, -4.5], [-2.25, 1.58, -4.5], [-9.002, 4.744, -2.25], [-11.252, 3.273, -2.25], [-4.501, 4.744, -2.25], [-6.751, 3.273, -2.25], [0.0, 4.744, -2.25], [-2.25, 3.273, -2.25], [-9.002, 6.213, 0.0], [-11.252, 1.58, 0.0], [-4.501, 6.213, 0.0], [-6.751, 1.58, 0.0], [0.0, 6.213, 0.0], [-2.25, 1.58, 0.0], [-9.002, 4.744, 2.25], [-11.252, 3.273, 2.25], [-4.501, 4.744, 2.25], [-6.751, 3.273, 2.25], [0.0, 4.744, 2.25], [-2.25, 3.273, 2.25], [-9.002, 6.213, 4.5], [-11.252, 1.58, 4.5], [-4.501, 6.213, 4.5], [-6.751, 1.58, 4.5], [0.0, 6.213, 4.5], [-2.25, 1.58, 4.5], [-8.988, 4.647, 6.647], [-11.209, 3.147, 6.909], [-4.556, 4.69, 6.661], [-6.762, 3.148, 6.883], [0.034, 4.619, 6.627], [-2.297, 3.25, 6.773], [-0.04, 0.154, 8.441], [-4.427, 0.096, 8.661], [-8.92, 0.005, 8.683], [-2.2, 1.746, 9.113], [-11.26, 1.542, 9.305], [-6.72, 1.558, 9.386], [-9.455, 4.401, 10.466], [-4.104, 4.511, 10.559], [-0.485, 5.0, 10.825], [-11.029, 1.95, 12.353], [-6.951, 0.801, 12.397], [-8.315, 3.326, 12.393], [-3.024, 5.772, 12.435], [-9.656, 5.759, 12.44], [-5.605, 4.57, 12.459], [-1.525, 3.216, 12.439], [-0.196, 0.68, 12.464], [-12.293, 4.496, 12.494], [-4.272, 2.028, 12.532], [-8.99, 1.385, 13.748], [-2.238, 1.337, 13.782], [-6.283, 2.67, 13.833], [-0.904, 5.125, 13.865], [-11.668, 0.078, 13.848], [-7.612, 5.194, 13.854], [-13.01, 2.592, 13.827], [-4.965, 0.124, 13.902], [-3.556, 3.893, 13.931], [-10.336, 3.855, 13.914], [-9.644, 5.801, 15.382], [-8.293, 3.264, 15.388], [-0.211, 0.714, 15.393], [-1.537, 3.229, 15.398], [-12.367, 4.51, 15.396], [-6.98, 0.757, 15.399], [-2.906, 5.808, 15.41], [-5.613, 4.532, 15.419], [-11.005, 1.971, 15.408], [-4.259, 1.997, 15.424], [-13.028, 2.613, 16.904], [-11.68, 0.082, 16.905], [-10.329, 3.891, 16.908], [-2.228, 1.362, 16.904], [-0.88, 5.147, 16.901], [-6.285, 2.631, 16.911], [-4.936, 0.101, 16.919], [-3.577, 3.896, 16.922], [-8.985, 1.367, 16.894], [-7.638, 5.162, 16.913], [-12.365, 4.515, 18.425], [-11.011, 1.987, 18.423], [-9.661, 5.787, 18.424], [-1.55, 3.259, 18.43], [-0.208, 0.718, 18.427], [-5.605, 4.526, 18.43], [-4.25, 2.0, 18.432], [-2.898, 5.79, 18.432], [-8.31, 3.26, 18.427], [-6.962, 0.731, 18.428], [-13.027, 2.619, 19.955], [-11.688, 0.088, 19.949], [-10.338, 3.887, 19.943], [-2.222, 1.362, 19.958], [-0.875, 5.15, 19.954], [-6.281, 2.629, 19.943], [-4.929, 0.099, 19.941], [-3.571, 3.894, 19.951], [-8.992, 1.357, 19.942], [-7.637, 5.156, 19.943]]}, "structure_relaxed_in_r2scan": {"lattice_angstrom": [[0.0, 6.324, 0.0], [-13.502, 0.0, 0.0], [-3.914, 0.212, 37.029]], "species": ["Al", "Al", "Al", "Al", "Al", "Al", "Al", "Al", "Al", "Al", "Ru", "Ru", "Ru", "Ru", "Ru", "Ru", "Ru", "Ru", "Ru", "Ru", "Al", "Al", "Al", "Al", "Al", "Al", "Al", "Al", "Al", "Al", "Se", "Se", "Te", "Te", "Te", "Te", "Cd", "Cd", "Cd", "Se", "Cd", "Se", "Cd", "Se", "Cd", "Cd", "Te", "Cd", "Te", "Cd", "Te", "Se", "Cd", "Se", "Cd", "Se", "Cd", "Cd", "Te", "Cd", "Te", "Cd", "Te", "Se", "Cd", "Se", "Cd", "Se", "Cd", "Cd", "Te", "Cd", "Te", "Cd", "Te", "Se", "Cd", "Se", "Cd", "Se", "Cd", "Cd", "Cd", "Cd", "Te", "Te", "Te", "Se", "Se", "Se", "Al", "Al", "Al", "Al", "Al", "Al", "Al", "Al", "Al", "Al", "Ru", "Ru", "Ru", "Ru", "Ru", "Ru", "Ru", "Ru", "Ru", "Ru", "Al", "Al", "Al", "Al", "Al", "Al", "Al", "Al", "Al", "Al", "Ru", "Ru", "Ru", "Ru", "Ru", "Ru", "Ru", "Ru", "Ru", "Ru", "Al", "Al", "Al", "Al", "Al", "Al", "Al", "Al", "Al", "Al", "Ru", "Ru", "Ru", "Ru", "Ru", "Ru", "Ru", "Ru", "Ru", "Ru"], "cartesian_positions_angstrom": [[-3.056, 0.54, -15.569], [-1.69, 4.305, -15.578], [-0.34, 1.771, -15.569], [-4.408, 3.026, -15.564], [-12.498, 5.606, -15.555], [-7.108, 1.779, -15.555], [-11.125, 3.009, -15.544], [-5.767, 5.573, -15.544], [-9.794, 0.533, -15.531], [-8.435, 4.291, -15.522], [-13.149, 3.676, -14.095], [-3.717, 4.943, -14.106], [-10.481, 4.931, -14.069], [-1.058, 6.201, -14.033], [-2.362, 2.44, -13.994], [-7.764, 6.222, -14.006], [-5.078, 1.146, -13.977], [-6.415, 3.65, -14.003], [-11.822, 1.147, -13.917], [-9.107, 2.393, -13.92], [-0.372, 1.784, -12.685], [-12.557, 5.581, -12.63], [-1.691, 4.322, -12.614], [-4.395, 3.047, -12.636], [-5.755, 5.555, -12.645], [-3.06, 0.527, -12.648], [-8.384, 4.315, -12.615], [-11.107, 3.054, -12.595], [-9.786, 0.462, -12.551], [-7.074, 1.769, -12.52], [-4.093, 4.89, -10.908], [-9.761, 4.985, -10.761], [-13.515, 4.19, -10.543], [-6.78, 1.66, -9.414], [-2.301, 1.596, -9.168], [-11.219, 1.689, -9.102], [-13.486, 0.12, -8.604], [-4.564, 0.104, -8.576], [-8.984, 0.122, -8.55], [-8.967, 4.655, -6.64], [-11.276, 3.248, -6.807], [-4.545, 4.643, -6.664], [-6.767, 3.145, -6.908], [-0.028, 4.686, -6.62], [-2.254, 3.192, -6.858], [-9.002, 6.213, -4.5], [-11.252, 1.58, -4.5], [-4.501, 6.213, -4.5], [-6.751, 1.58, -4.5], [0.0, 6.213, -4.5], [-2.25, 1.58, -4.5], [-9.002, 4.744, -2.25], [-11.252, 3.273, -2.25], [-4.501, 4.744, -2.25], [-6.751, 3.273, -2.25], [0.0, 4.744, -2.25], [-2.25, 3.273, -2.25], [-9.002, 6.213, 0.0], [-11.252, 1.58, 0.0], [-4.501, 6.213, 0.0], [-6.751, 1.58, 0.0], [0.0, 6.213, 0.0], [-2.25, 1.58, 0.0], [-9.002, 4.744, 2.25], [-11.252, 3.273, 2.25], [-4.501, 4.744, 2.25], [-6.751, 3.273, 2.25], [0.0, 4.744, 2.25], [-2.25, 3.273, 2.25], [-9.002, 6.213, 4.5], [-11.252, 1.58, 4.5], [-4.501, 6.213, 4.5], [-6.751, 1.58, 4.5], [0.0, 6.213, 4.5], [-2.25, 1.58, 4.5], [-8.978, 4.649, 6.632], [-11.197, 3.158, 6.918], [-4.546, 4.692, 6.65], [-6.751, 3.155, 6.895], [0.046, 4.621, 6.614], [-2.288, 3.266, 6.783], [-0.012, 0.157, 8.431], [-4.418, 0.098, 8.651], [-8.91, 0.025, 8.656], [-2.185, 1.737, 9.092], [-11.24, 1.555, 9.296], [-6.706, 1.573, 9.347], [-9.352, 4.406, 10.44], [-4.101, 4.51, 10.558], [-0.469, 4.98, 10.823], [-11.029, 1.944, 12.359], [-6.956, 0.788, 12.416], [-8.305, 3.325, 12.394], [-3.038, 5.78, 12.44], [-9.655, 5.75, 12.432], [-5.628, 4.555, 12.444], [-1.524, 3.217, 12.456], [-0.189, 0.694, 12.478], [-12.28, 4.509, 12.493], [-4.299, 2.005, 12.553], [-8.996, 1.385, 13.738], [-2.25, 1.343, 13.77], [-6.292, 2.664, 13.837], [-0.906, 5.133, 13.871], [-11.673, 0.082, 13.856], [-7.622, 5.192, 13.861], [-13.01, 2.603, 13.819], [-4.982, 0.104, 13.894], [-3.572, 3.891, 13.925], [-10.34, 3.85, 13.912], [-9.643, 5.803, 15.365], [-8.301, 3.258, 15.375], [-0.216, 0.724, 15.378], [-1.538, 3.225, 15.385], [-12.377, 4.508, 15.387], [-6.988, 0.758, 15.394], [-2.912, 5.816, 15.394], [-5.626, 4.525, 15.413], [-11.005, 1.97, 15.404], [-4.268, 1.985, 15.411], [-13.032, 2.61, 16.913], [-11.685, 0.081, 16.912], [-10.336, 3.894, 16.91], [-2.234, 1.365, 16.918], [-0.888, 5.152, 16.895], [-6.293, 2.626, 16.923], [-4.942, 0.097, 16.926], [-3.583, 3.896, 16.916], [-8.991, 1.363, 16.912], [-7.646, 5.159, 16.924], [-12.374, 4.515, 18.428], [-11.016, 1.987, 18.432], [-9.665, 5.786, 18.434], [-1.552, 3.267, 18.429], [-0.206, 0.714, 18.432], [-5.61, 4.522, 18.436], [-4.257, 2.0, 18.434], [-2.901, 5.784, 18.432], [-8.318, 3.26, 18.436], [-6.968, 0.724, 18.437], [-13.034, 2.622, 19.956], [-11.695, 0.083, 19.958], [-10.343, 3.888, 19.948], [-2.224, 1.36, 19.951], [-0.88, 5.151, 19.961], [-6.287, 2.624, 19.944], [-4.931, 0.095, 19.944], [-3.572, 3.892, 19.948], [-9.0, 1.355, 19.952], [-7.645, 5.155, 19.959]]}}], "notes_on_the_results": {"notes": ["in cells 1, 2 and 4 the two interfaces together are rich in the semiconductor's anions, as the search could choose among a face's endings and add atoms; a real contact with fewer to draw on could have another barrier", "at electron barriers under 0.14 eV the Fermi level is inside r²SCAN's own conduction band, whose electrons may hold the barrier up", "the search could add or remove atoms at the chemical potentials given, as if from a reservoir, and the interface energy includes what that gained; had the two crystals been their only source, with pure elements left over or the alloy's proportions shifted, the same cells would give 1.63 J/m², or less if those elements reacted in turn"]}, "run_times": ["structure search with the learned potential PET-MAD, 6 runs (94 to 231 atoms): 618 to 1,242 s each on 16 vCPUs (AMD EPYC).", "r²SCAN relaxation in our DFT code, 2 runs (94 to 150 atoms): 64 to 231 s each on 16 vCPUs (AMD EPYC).", "r²SCAN single point in our DFT code (94 atoms): 514 s on 16 vCPUs (Intel Xeon).", "r²SCAN relaxation in our DFT code, 2 runs (231 atoms): 258 to 579 s each on 60 vCPUs (AMD EPYC).", "r²SCAN single point in our DFT code, 2 runs (231 atoms): 255 to 350 s each on 60 vCPUs (AMD EPYC).", "r²SCAN single point in our DFT code (150 atoms): 195 s on 16 vCPUs (AMD EPYC)."]}